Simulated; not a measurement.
{"formula": "Ta5Ge3", "space_group": "I4/mcm", "property": "formation and cohesive energy", "units": {"formation energy": "eV per atom", "cohesive energy": "eV per atom"}, "notes": ["These energies are for 0 K, without zero-point motion, and without spin–orbit coupling unless their method names it.", "The starting structure is a calculated one from the Materials Project, with 16 atoms in the primitive cell.", "A method without structure_from relaxed the crystal itself. Its time sums all of its runs on this crystal, with any search of magnetic orders. A method with structure_from starts from that ground state, whose runs its time leaves out, and so does one with relaxed_again_from, which then relaxes the crystal by its own method. Runs on elements and free atoms, which many crystals share, are mostly left out too. Machines differ, so like runs' times can differ severalfold. K-points are counted before symmetry."], "calculated": {"learned potentials": [{"method": "MACE-MPA-0 (a learned potential that was trained on PBE), at its own relaxed structure and not DFT's", "program": "UPET 0.3.1; MACE 0.3.16; ASE 3.30", "values": {"formation energy": -0.362}, "vCPU_hours": 0.28, "longest_run": "The learned potentials MACE-MPA-0, PET-MAD, PET-OMat and PET-OMATPES, relaxation in each (12 atoms): 34 s on 4 vCPUs (AMD EPYC)", "time_is_shared_with": ["PET-MAD", "PET-OMATPES", "PET-OMat"]}, {"method": "PET-MAD (a learned potential that was trained on r²SCAN), at its own relaxed structure and not DFT's", "program": "UPET 0.3.1; MACE 0.3.16; ASE 3.30", "values": {"formation energy": -0.415}, "vCPU_hours": 0.28, "longest_run": "The learned potentials MACE-MPA-0, PET-MAD, PET-OMat and PET-OMATPES, relaxation in each (12 atoms): 34 s on 4 vCPUs (AMD EPYC)", "time_is_shared_with": ["PET-OMATPES", "PET-OMat", "MACE-MPA-0"]}, {"method": "PET-OMat (a learned potential that was trained on PBE), at its own relaxed structure and not DFT's", "program": "UPET 0.3.1; MACE 0.3.16; ASE 3.30", "values": {"formation energy": -0.349}, "vCPU_hours": 0.28, "longest_run": "The learned potentials MACE-MPA-0, PET-MAD, PET-OMat and PET-OMATPES, relaxation in each (12 atoms): 34 s on 4 vCPUs (AMD EPYC)", "time_is_shared_with": ["PET-MAD", "PET-OMATPES", "MACE-MPA-0"]}, {"method": "PET-OMATPES (a learned potential that was trained on r²SCAN), at its own relaxed structure and not DFT's", "program": "UPET 0.3.1; MACE 0.3.16; ASE 3.30", "values": {"formation energy": -0.413}, "vCPU_hours": 0.28, "longest_run": "The learned potentials MACE-MPA-0, PET-MAD, PET-OMat and PET-OMATPES, relaxation in each (12 atoms): 34 s on 4 vCPUs (AMD EPYC)", "time_is_shared_with": ["PET-MAD", "PET-OMat", "MACE-MPA-0"]}], "the local density approximation": [{"method": "LDA", "program": "our DFT code", "notes": ["Its PAW files were made for PBE, and in tests two programs' LDA formation energies typically differed by 0.01 eV per atom, and by 0.02 in oxides."], "values": {"formation energy": -0.432}, "vCPU_hours": 0.18, "longest_run": "Our DFT code, LDA single point (16 atoms, 432 k-points): 33 s on 4 vCPUs (AMD EPYC)"}], "GGAs": [{"method": "AM05", "program": "VASP 6.6.1", "values": {"formation energy": -0.441}}, {"method": "BLYP", "program": "our DFT code", "values": {"formation energy": -0.176}, "vCPU_hours": 0.2, "longest_run": "Our DFT code, BLYP relaxation (16 atoms, 144 k-points, 6 steps): 31 s on 4 vCPUs (AMD EPYC)"}, {"method": "PBE", "program": "VASP 6.6.1", "values": {"formation energy": -0.357}}, {"method": "PBE", "program": "our DFT code", "values": {"formation energy": -0.363}, "vCPU_hours": 0.18, "longest_run": "Our DFT code, PBE relaxation (16 atoms, 144 k-points, 6 steps): 36 s on 4 vCPUs (AMD EPYC)"}, {"method": "PBEsol", "program": "our DFT code", "values": {"formation energy": -0.432}, "vCPU_hours": 0.19, "longest_run": "Our DFT code, PBEsol single point (16 atoms, 432 k-points): 30 s on 4 vCPUs (AMD EPYC)"}, {"method": "PBEsol", "program": "VASP 6.6.1", "values": {"formation energy": -0.427}}, {"method": "revPBE", "program": "our DFT code", "values": {"formation energy": -0.344}, "vCPU_hours": 0.22, "longest_run": "Our DFT code, revPBE relaxation (16 atoms, 144 k-points, 6 steps): 37 s on 4 vCPUs (AMD EPYC)"}, {"method": "RPBE", "program": "our DFT code", "values": {"formation energy": -0.337}, "vCPU_hours": 0.2, "longest_run": "Our DFT code, RPBE relaxation (16 atoms, 144 k-points, 6 steps): 36 s on 4 vCPUs (AMD EPYC)"}], "GGAs with dispersion forces": [{"method": "BEEF-vdW", "program": "VASP 6.6.1", "values": {"formation energy": -0.328}}, {"method": "optB86b-vdW", "program": "VASP 6.6.1", "values": {"formation energy": -0.381}}, {"method": "optB88-vdW", "program": "VASP 6.6.1", "values": {"formation energy": -0.317}}, {"method": "PBE+D3", "program": "our DFT code", "values": {"formation energy": -0.434}, "vCPU_hours": 0.2, "longest_run": "Our DFT code, PBE+D3 single point (16 atoms, 432 k-points): 33 s on 4 vCPUs (AMD EPYC)"}, {"method": "rev-vdW-DF2", "program": "VASP 6.6.1", "values": {"formation energy": -0.364}}, {"method": "revPBE+D3", "program": "our DFT code", "values": {"formation energy": -0.481}, "vCPU_hours": 0.14, "longest_run": "Our DFT code, revPBE+D3 single point (16 atoms, 432 k-points): 23 s on 4 vCPUs (AMD EPYC)"}, {"method": "rVV10", "program": "VASP 6.6.1", "values": {"formation energy": -0.274}}, {"method": "vdW-DF-cx", "program": "VASP 6.6.1", "values": {"formation energy": -0.416}}, {"method": "vdW-DF2", "program": "VASP 6.6.1", "values": {"formation energy": -0.095}}, {"method": "vdW-DF3-opt2", "program": "VASP 6.6.1", "values": {"formation energy": -0.368}}, {"method": "BEEF-vdW, with its ensemble's spread", "program": "VASP 6.6.1", "relaxed_again_from": "r²SCAN", "uncertainty_of_the_calculation": {"formation energy": 0.14}, "values": {"formation energy": -0.328}}], "meta-GGAs": [{"method": "LAK", "program": "VASP 6.6.1", "values": {"formation energy": -0.38}}, {"method": "MS2", "program": "VASP 6.6.1", "values": {"formation energy": -0.436}}, {"method": "OFR2", "program": "VASP 6.6.1", "notes": ["In our tests this functional took one or more elements, which it isn't run on, to energies that seem too low by over 0.1 eV per atom. A compound could do the same."], "values": {"formation energy": -0.383}}, {"method": "revTPSS", "program": "VASP 6.6.1", "notes": ["In our tests this functional took one or more elements, which it isn't run on, to energies that seem too low by over 0.1 eV per atom. A compound could do the same."], "values": {"formation energy": -0.488}}, {"method": "r²SCAN", "program": "our DFT code", "values": {"formation energy": -0.418, "cohesive energy": 6.85}, "vCPU_hours": 0.2, "longest_run": "Our DFT code, r²SCAN single point with density of states (16 atoms, 75 k-points, 600-point k-mesh for the density of states): 39 s on 4 vCPUs (AMD EPYC 7R43)"}, {"method": "r²SCAN", "program": "VASP 6.6.1", "values": {"formation energy": -0.416, "cohesive energy": 6.8}}, {"method": "r²SCAN", "program": "ABINIT 10.8.3", "values": {"formation energy": -0.408}}, {"method": "r²SCAN+D3", "program": "our DFT code", "values": {"formation energy": -0.452}, "vCPU_hours": 0.21, "longest_run": "Our DFT code, r²SCAN+D3 single point (16 atoms, 32 k-points, spin-polarised): 24 s on 4 vCPUs (AMD EPYC)"}, {"method": "r²SCAN+D4", "program": "our DFT code", "values": {"formation energy": -0.432}, "vCPU_hours": 0.22, "longest_run": "Our DFT code, r²SCAN+D4 single point (16 atoms, 32 k-points, spin-polarised): 23 s on 4 vCPUs (AMD EPYC)"}, {"method": "r²SCAN+rVV10", "program": "our DFT code", "values": {"formation energy": -0.444, "cohesive energy": 7.18}, "vCPU_hours": 0.2, "longest_run": "Our DFT code, r²SCAN+rVV10 single point (16 atoms, 147 k-points, spin-polarised, light settings): 43 s on 4 vCPUs (AMD EPYC 7R43)"}, {"method": "r²SCAN-L", "program": "VASP 6.6.1", "notes": ["In our tests this functional took one or more elements, which it isn't run on, to energies that seem too low by over 0.1 eV per atom. A compound could do the same."], "values": {"formation energy": -0.334}}, {"method": "SCAN", "program": "VASP 6.6.1", "values": {"formation energy": -0.429}}, {"method": "r²SCAN+rVV10, corrected for spin–orbit coupling", "program": "our DFT code", "structure_from": "r²SCAN+rVV10", "spin_orbit_shift_from": {"formation energy": "r²SCAN+rVV10+SOC in our DFT code", "cohesive energy": "r²SCAN+rVV10+SOC in our DFT code"}, "values": {"formation energy": -0.454}, "vCPU_hours": 0.084, "longest_run": "Our DFT code, r²SCAN+rVV10+SOC single point with density of states (16 atoms, 75 k-points, 600-point k-mesh for the density of states): 19 s on 16 vCPUs (AMD EPYC)"}, {"method": "r²SCAN, corrected for spin–orbit coupling", "program": "our DFT code", "structure_from": "r²SCAN", "spin_orbit_shift_from": {"formation energy": "r²SCAN+SOC in our DFT code", "cohesive energy": "r²SCAN+SOC in our DFT code"}, "values": {"formation energy": -0.428}, "H100_GPU_hours": 0.00099, "longest_run": "Our DFT code, r²SCAN+SOC single point with density of states (16 atoms, 75 k-points, 600-point k-mesh for the density of states): 4 s on one H100 GPU"}], "hybrid functionals": [{"method": "B3LYP", "program": "our DFT code", "values": {"formation energy": -0.316}, "vCPU_hours": 7.6, "longest_run": "Our DFT code, B3LYP relaxation (16 atoms, 75 k-points, 7 steps): 14 min on 16 vCPUs (Intel Xeon)"}, {"method": "HSE06", "program": "our DFT code", "values": {"formation energy": -0.498}, "vCPU_hours": 5.3, "longest_run": "Our DFT code, HSE06 relaxation (16 atoms, 75 k-points, 4 steps): 7.3 min on 16 vCPUs (AMD EPYC)"}, {"method": "HSE06", "program": "VASP 6.6.1", "values": {"formation energy": -0.48}}, {"method": "HSE06+D3", "program": "our DFT code", "values": {"formation energy": -0.587}, "vCPU_hours": 6.8, "longest_run": "Our DFT code, HSE06+D3 relaxation (16 atoms, 75 k-points, 6 steps): 7.6 min on 16 vCPUs (Intel Xeon)"}, {"method": "HSEsol", "program": "our DFT code", "values": {"formation energy": -0.535}, "vCPU_hours": 8.1, "longest_run": "Our DFT code, HSEsol relaxation (16 atoms, 75 k-points, 6 steps): 10 min on 16 vCPUs (Intel Xeon)"}, {"method": "PBE0", "program": "our DFT code", "values": {"formation energy": -0.52}, "vCPU_hours": 14, "longest_run": "Our DFT code, PBE0 single point (16 atoms, 75 k-points, spin-polarised): 16 min on 32 vCPUs (Intel Xeon)"}, {"method": "r²SCAN0", "program": "our DFT code", "values": {"formation energy": -0.552}, "vCPU_hours": 7.8, "longest_run": "Our DFT code, r²SCAN0 relaxation (16 atoms, 75 k-points, 6 steps): 7.0 min on 16 vCPUs (AMD EPYC)"}, {"method": "r²SCANh", "program": "our DFT code", "values": {"formation energy": -0.473}, "vCPU_hours": 8.9, "longest_run": "Our DFT code, r²SCANh relaxation (16 atoms, 75 k-points, 6 steps): 6.6 min on 16 vCPUs (AMD EPYC)"}, {"method": "HSE06, corrected for spin–orbit coupling", "program": "our DFT code", "structure_from": "HSE06", "spin_orbit_shift_from": {"formation energy": "r²SCAN+SOC in our DFT code"}, "values": {"formation energy": -0.507}, "vCPU_hours": 0.1, "longest_run": "Our DFT code, r²SCAN+SOC single point with density of states (16 atoms, 75 k-points, 600-point k-mesh for the density of states): 23 s on 16 vCPUs (AMD EPYC)"}], "the RPA": [{"method": "RPA", "program": "VASP 6.6.1", "structure_from": "r²SCAN", "uncertainty_of_the_calculation": {"formation energy": 0.03, "cohesive energy": 0.17}, "notes": ["The RPA's orbitals, r²SCAN's and not PBEsol's, were chosen here partly because they matched measured energies and volumes slightly better, in tests that may have included this crystal."], "values": {"formation energy": -0.43, "cohesive energy": 6.92}}]}, "without_a_value": [{"methods": ["AFQMC on cohesion, on r²SCAN in our DFT code"], "why": "Our set-up doesn't run it: AFQMC isn't set up for Ta, for want of an atomic dataset with which its Hartree–Fock and RPA parts are known to be sound."}, {"methods": ["diffusion Monte Carlo on cohesion, on r²SCAN in our DFT code"], "why": "Our set-up doesn't run it: As it's set up here, diffusion Monte Carlo takes only an insulator without moments, and this crystal isn't one."}]}